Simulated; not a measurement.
{"formula": "GeSiTe3", "space_group": "P-31m", "property": "one free layer's structure and bands, and the energy to peel it off the crystal", "method": {"name": "r²SCAN+rVV10", "program": "dft", "known_error": "In our tests its exfoliation energies lay within the wide scatter of measurements for three crystals and 35% under the one measurement for a fourth, and of gapless layers only graphene has been compared, whose work function it put 0.3 eV too low."}, "notes": ["The layer's values leave out spin–orbit coupling.", "The shortest contact between the crystal's layers is Te–Te.", "The layer was relaxed with about 14 Å of vacuum between its images, keeping its symmetry, and wasn't tested for distortions or unstable vibrations. Its cell is converged to about 0.3% by its stress, with any steps made between relaxations in fixed cells.", "The space group and the ground state are the bulk crystal's, as are the sizes of the errors in the later notes, though their warnings about the method hold for the layer too."], "caution": "Some of these results are doubtful; see the notes after them.", "values": {"exfoliation_energy_meV_per_Å2": 20.6, "exfoliation_energy_meV_per_atom": 85, "exfoliation_energy_from_a_better_stacking_meV_per_Å2": 21.1, "layer_band_gap_eV": 0.0, "layer_work_function_eV": 5.15, "layer_magnetic_order": "none", "layer_thickness_between_outermost_nuclei_Å": 3.75, "layer_strain_when_freed_percent": -0.2, "layer_spacing_in_the_crystal_Å": 7.08, "shortest_contact_between_layers_Å": 3.91}, "structure": {"free_layer": {"layer_group_in_its_standard_setting": "p-31m", "cell": {"a": 6.864, "b": 6.864, "gamma": 120.0}, "columns": ["element", "x", "y", "height_Å"], "atoms": [["Ge", 0.3333, 0.6667, 0.0], ["Ge", 0.6667, 0.3333, 0.0], ["Si", 0.0, 0.0, -1.152], ["Si", 0.0, 0.0, 1.152], ["Te", 0.0, 0.3496, -1.873], ["Te", 0.3496, 0.0, -1.873], ["Te", 0.6504, 0.6504, -1.873], ["Te", 0.0, 0.6504, 1.873], ["Te", 0.3496, 0.3496, 1.873], ["Te", 0.6504, 0.0, 1.873]], "relaxed_in": "r²SCAN+rVV10"}, "bulk_crystal": {"cell": {"a": 6.88, "c": 7.075}, "sites": [["Ge", "2c", "1/3", "2/3", 0], ["Si", "2e", 0, 0, 0.1633], ["Te", "6k", 0.3491, 0, 0.2658]], "relaxed_in": "r²SCAN+rVV10", "starting_structure": "a calculated one from the Open Quantum Materials Database"}}, "ground_state": {"method": "r²SCAN+rVV10", "program": "dft", "energy_above_hull_meV_per_atom": 10, "magnetic_order": "none"}, "notes_on_the_results": {"notes": ["By an estimate from runs of rigid layers, the crystal would gain 0.5 meV/Å² by sliding its layers to another stacking."]}, "run_times": {"this_property": ["r²SCAN+rVV10 single point, 6 runs (10 atoms, 640 k-points): 8 to 53 s each on 16 vCPUs, summing to 2.5 min.", "r²SCAN+rVV10 single point, 2 runs (10 atoms, 64 k-points, cell with vacuum): 38 to 39 s each on 4 vCPUs (AMD EPYC).", "r²SCAN+rVV10 relaxation in a fixed cell, 3 runs (10 atoms, 64 k-points, cell with vacuum, 4 steps): 30 to 53 s each on 16 vCPUs (AMD EPYC), summing to 2.1 min.", "r²SCAN+rVV10 single point with band energies (10 atoms, 64 k-points, bands at 54 k-points, cell with vacuum): 27 s on 16 vCPUs (AMD EPYC).", "Together these used 86 vCPU-minutes."]}}